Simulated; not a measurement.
{"formula": "LaCrO4", "space_group": "I4_1/amd", "property": "dielectric response", "method": {"name": "r²SCAN+U (U = 1 eV on Cr) finite displacements for the vibrations and the Born charges, by forces and Berry phases, and HSE06 perturbation theory for the electronic permittivity, at 0 K, in its magnetic order", "program": "dft", "known_error": "In our tests of this method on magnetic insulators in which HSE06 gave a value, most of them with a U, the electronic permittivity was typically 5% from the measured one (12 crystals, whose mean errors reached 10%), and the static one typically 7% (15, many measured at room temperature, whose mean errors reached 21%)."}, "notes": ["Perturbation theory here doesn't take r²SCAN with spin, so the electronic permittivity is HSE06's, on the same structure.", "The indices and the reflectance, at normal incidence, hold well below the gap and above the vibrations, and the polarisability is by Clausius and Mossotti's relation. A single permittivity is a mean over directions, and the single index and the reflectance follow from the mean electronic permittivity. The principal indices are listed lowest first, and the birefringence is their spread.", "Tensors have x along a and y in the plane of a and b, and a Born tensor is that of the atom at its site's listed position, with a row for each direction of the field.", "The listed frequencies are harmonic, at Γ and transverse, with each degenerate set given once. Stability away from Γ wasn't calculated.", "The remaining notes are on the crystal's structure and ground state.", "r²SCAN+U can choose the wrong magnetic order, or give one to a crystal that really has none."], "caution": "Some of these results are doubtful; see the notes after them.", "values": {"static_permittivity": 12.2, "electronic_permittivity": 3.91, "ionic_permittivity": 8.34, "refractive_index": 1.98, "principal_refractive_indices": [1.91, 1.91, 2.104], "birefringence": 0.194, "reflectance_below_the_gap": 0.108, "electronic_polarisability_Å3_per_formula_unit": 10.6, "static_permittivity_tensor": [[12.0, 0, 0], [0, 12.0, 0], [0, 0, 12.7]], "electronic_permittivity_tensor": [[3.65, 0, 0], [0, 3.65, 0], [0, 0, 4.43]], "born_charges_e": [{"site": "La", "mean": 4.74, "tensor": [[4.37, 0, 0], [0, 4.37, 0], [0, 0, 5.46]]}, {"site": "Cr", "mean": 3.86, "tensor": [[3.77, 0, 0], [0, 3.77, 0], [0, 0, 4.04]]}, {"site": "O", "mean": -2.15, "tensor": [[-0.9, 0, 0], [0, -3.17, -1.2], [0, -1.09, -2.37]]}], "infrared_active_frequencies_cm-1": [152, 229, 259, 283, 459, 716, 836], "permittivity_that_each_adds": [3.81, 2.34, 0.27, 0.37, 0.03, 1.12, 0.4], "other_optical_frequencies_cm-1": [82, 105, 121, 121, 144, 151, 212, 223, 234, 357, 391, 460, 479, 752, 840, 857, 867], "highest_polar_longitudinal_frequency_cm-1": 954}, "structure": {"origin_choice": 2, "cell": {"a": 7.437, "c": 6.504}, "sites": [["La", "4a", 0, 0.75, 0.125], ["Cr", "4b", 0, 0.25, 0.375], ["O", "16h", 0, 0.0756, 0.2065]], "relaxed_in": "r²SCAN+U (U = 1 eV on Cr)", "starting_structure": "a guess, made by putting other elements into another crystal's structure, and relaxing or resizing it with learned potentials"}, "ground_state": {"method": "r²SCAN+U", "program": "dft", "energy_above_hull_meV_per_atom": 2, "magnetic_order": "antiferromagnetic"}, "notes_on_the_results": {"notes": ["Of the 8.34 that the ions add to the mean permittivity, 3.81 comes from the vibration at 152 cm⁻¹ (kinetic energy 40% La, 38% O and 22% Cr), 2.34 from that at 229 cm⁻¹ (44% La, 42% O and 14% Cr) and 1.12 from that at 716 cm⁻¹ (71% O and 29% Cr). The polar vibrations' mean frequency, weighted by what each adds and taken over inverse squares, is 194 cm⁻¹.", "The lowest optical vibration's kinetic energy is 100% O, and the highest one's 100% O.", "Where the gap without exact exchange is narrow or closed, as it is here, HSE06's electronic permittivity can be far off.", "The structure's symmetry forbids piezoelectricity.", "For comparison, the crystal was relaxed again and calculated wholly in PBEsol, with a U of 2.8 eV on Cr. Its volume there is 1.8% smaller. Its gap on the k-mesh is then 0.44 eV. That gives a mean electronic permittivity of 4.83 and no firm static one, with the lowest vibration at 115i cm⁻¹. That relaxation, and any run in PBEsol with phonons or Berry phases, count in this record's times, but not in its values.", "The remaining notes are on the crystal's structure and ground state.", "In our tests on oxides of tetravalent or pentavalent Cr, so narrow a gap in r²SCAN with a U was typically a quarter of HSE06's. So it may be several times too narrow, though the only one that we could set against measurement was too wide."]}, "run_times": {"this_property": ["r²SCAN+U finite-difference Γ-point phonons with their ground state (12 atoms, 6×6×6 k-mesh, spin-polarised): 6.0 min on 16 vCPUs (Intel Xeon).", "r²SCAN+U single point with Berry-phase polarisation, 3 runs (12 atoms, 6×6×6 k-mesh, spin-polarised): 46 to 89 s each on 4 vCPUs (Intel Xeon), summing to 3.5 min.", "r²SCAN+U single point with Berry-phase polarisation, 6 runs (12 atoms, 6×6×6 k-mesh, spin-polarised): 24 to 50 s each on 16 vCPUs (Intel Xeon), summing to 3.5 min.", "HSE06 single point (12 atoms, 45 k-points, spin-polarised): 11 min on 16 vCPUs (Intel Xeon).", "HSE06 DFPT permittivity and Born charges with their ground state (12 atoms, 45 k-points, further k-points of its own for the field's response, spin-polarised): 4.1 min on 32 vCPUs (Intel Xeon).", "PBEsol+U single point, 5 runs (12 atoms, spin-polarised): from 12 s (3×3×3 k-mesh, light settings) to 40 s (6×6×6 k-mesh) on 4 vCPUs (Intel Xeon), summing to 1.8 min.", "PBEsol+U search for the lowest filling of the orbitals, 2 runs (12 atoms, 3×3×3 k-mesh, spin-polarised, light settings): 13 s to 3.0 min each on 4 vCPUs (Intel Xeon).", "PBEsol+U relaxation (12 atoms, 5×5×5 k-mesh, spin-polarised, 6 steps): 56 s on 4 vCPUs (Intel Xeon).", "PBEsol+U single point with band energies (12 atoms, 6×6×6 k-mesh, bands at 95 k-points, spin-polarised): 19 s on 16 vCPUs (Intel Xeon).", "PBEsol+U single point with band energies, 2 runs (12 atoms, 6×6×6 k-mesh, spin-polarised): 45 s (bands at 14 k-points) and 56 s (bands at 33 k-points) on 4 vCPUs (Intel Xeon).", "PBEsol+U DFPT Γ-point phonons, permittivity and Born charges with their ground state (12 atoms, 6×6×6 k-mesh, further k-points of its own for the field's response, spin-polarised): 2.9 min on 16 vCPUs (Intel Xeon).", "Together these used 9.2 vCPU-hours."]}}